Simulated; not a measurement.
{"formula": "NiRh6Cu", "space_group": "C2/m", "property": "magnetic ground state among collinear orders", "method": {"name": "r²SCAN", "program": "dft", "known_error": "On metals of V to Ni other than oxides and halides in our tests, it told rightly whether a magnet has a net moment or is an antiferromagnet in 82 of 96, made strong magnets' net moments 14% too large on average, and gave moments to 13 of 22 that have no magnetic order. Its competing phases and elements may have used any of our builds. Put on one zero, their energies agreed within 0.13 meV per atom in nine of ten, but about one magnetic run in fifty ended in another state."}, "notes": ["The moments are spins alone, and a site's is that within a sphere whose radius is about 0.4 of its atom's shortest bond.", "A label such as Rh1 counts that element's sites, in the structure's order.", "Moments that are too large can reverse the polarisation's sign, as they do in iron.", "In our tests r²SCAN made most magnetic metals' net moments too large, a few by over half. A weak moment can be several times too large, and even a large one may not be real."], "caution": "Some of these results are doubtful; see the notes after them.", "values": {"magnetic_order": "ferromagnetic", "kind_of_order_is_decided_in_this_method": true, "net_moment_μB_per_formula_unit": 2.04, "magnetisation_T": 0.23, "site_moments_μB": {"Ni": 0.93, "Rh1": 0.13, "Rh2": 0.24, "Rh3": 0.21, "Cu": 0.05}, "spin_polarisation_at_fermi_level_percent": -25, "list_of_orders": [{"order": "parallel spins", "energy_meV_per_magnetic_atom": 0}, {"order": "spins opposed in none of the Ni–Ni pairs at 3.74 Å, none at 4.60 Å and 1/4 at 7.01 Å", "energy_meV_per_magnetic_atom": 9.2}, {"order": "spins opposed in none of the Ni–Ni pairs at 3.74 Å, none at 4.60 Å and half at 7.01 Å", "energy_meV_per_magnetic_atom": 15.6}, {"order": "spins opposed in none of the Ni–Ni pairs at 3.74 Å, all at 4.60 Å and half at 7.01 Å", "energy_meV_per_magnetic_atom": 55}, {"order": "spins opposed in all of the Ni–Ni pairs at 3.74 Å, half at 4.60 Å and half at 7.01 Å", "energy_meV_per_magnetic_atom": 59}]}, "structure": {"cell": {"a": 8.399, "b": 3.739, "c": 7.49, "beta": 116.49}, "sites": [["Ni", "2a", 0, 0, 0], ["Rh", "4i", 0.2504, 0, 0.3746], ["Rh", "4i", 0.2493, 0, 0.8752], ["Rh", "4i", 0.4991, 0, 0.754], ["Cu", "2c", 0, 0, 0.5]], "relaxed_in": "r²SCAN", "starting_structure": "a calculated one from the Alexandria database"}, "ground_state": {"method": "r²SCAN", "program": "dft", "energy_above_hull_meV_per_atom": 24}, "notes_on_the_results": {"notes": ["By their coarse meshes of k-points, the list's energies can be several meV off.", "The polarisation is averaged over about 0.1 eV, and is negative since it favours the minority spin.", "This is the lowest state found from nine collinear starts. The list's distances and energies, per Ni, are from rougher runs with fewer k-points, on the structure relaxed from parallel spins. With the full k-points, and relaxed only where that promised a gain, the best other state of short period (spins opposed in none of the pairs at 3.74 Å, none at 4.60 Å and half at 7.01 Å) lies 16.1 meV per Ni higher. An order that turns over less often, as with two layers up and two down, or unevenly, as with one spin in four, lies closer to parallel spins, at +10.0 meV per Ni with the full k-points, but isn't counted as the best other state. The list leaves out further states, from +58 up."]}}